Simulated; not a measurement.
{"formula": "MgTiRhGa", "space_group": "F-43m", "property": "band gap", "method": {"name": "HSE06, without phonons or spin–orbit coupling, but for the values that name the coupling", "program": "dft"}, "structure": {"cell": {"a": 6.202}, "sites": [["Mg", "4a", 0, 0, 0], ["Ti", "4c", 0.25, 0.25, 0.25], ["Rh", "4b", 0.5, 0.5, 0.5], ["Ga", "4d", 0.75, 0.75, 0.75]], "relaxed_in": "r²SCAN", "starting_structure": "a calculated one from the Open Quantum Materials Database"}, "values": {"band_gap_eV": 1.13, "gap_type": "indirect", "valence_top_at": "L", "conduction_bottom_at": "X", "least_direct_gap_eV": 1.82, "least_direct_gap_at": "L", "band_gap_with_spin_orbit_eV": 1.12}, "ground_state": {"method": "r²SCAN", "program": "dft", "energy_above_hull_meV_per_atom": 65, "band_gap_eV": 0.9, "magnetic_order": "none"}, "notes_on_the_results": {"notes": ["The gap with spin–orbit coupling is HSE06's, less the 0.01 eV that the coupling takes from the gap in r²SCAN on this structure."], "on_the_method": {"known_error": "In our tests on 13 compounds of Ru, Rh or Os without moments, to which it gave under 2.3 eV, HSE06's gap was always wider than the measured one, by 0.35 eV on average."}}, "run_times": {"this_property": ["HSE06 single point with band energies (4 atoms, 6×6×6 k-mesh, bands at 1 k-point): 14 s on 16 vCPUs (AMD EPYC).", "r²SCAN+SOC single point with band energies (4 atoms, 6×6×6 k-mesh, with a search for the band edges over many further k-points): 12 s on 4 vCPUs (AMD EPYC).", "Together these used 4.5 vCPU-minutes.", "Of these, the runs added for a study of the band edges with spin–orbit coupling (methods run: r²SCAN+SOC) used 48 vCPU-seconds.", "A calculation may also rest on runs that weren't added for it."]}}